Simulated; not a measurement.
{"formula": "LaBiCu2O2Te2", "space_group": "P4mm", "property": "spin–orbit splittings at the band edges", "method": {"name": "r²SCAN with spin–orbit coupling", "program": "dft", "known_error": "In our tests on 11 semiconductors with no atom heavier than tellurium, r²SCAN's split-off energies were typically 5% under the measured ones (in Carrier and Wei, arXiv:cond-mat/0403409), while its gaps are usually too narrow, and its spin splittings have had only one test against measurement (Sakano et al., arXiv:1205.3005)."}, "notes": ["The bands, and so the gap, were made self-consistent with spin–orbit coupling, with no atom moved.", "The remaining notes are on the crystal's structure and ground state.", "r²SCAN puts Cu's and Ag's filled d levels too high, so such a compound's gap is typically 0.6 to 1.1 eV too narrow, and can close.", "With spin–orbit coupling a gap in r²SCAN is usually too narrow, so it needn't be nearer the real one than the gap without."], "values": {"r²SCAN_gap_without_the_coupling_eV": 0.24, "r²SCAN_gap_with_the_coupling_eV": 0.0}, "structure": {"cell": {"a": 4.113, "c": 9.483}, "sites": [["La", "1a", 0, 0, 0], ["Bi", "1b", 0.5, 0.5, 0.2513], ["Cu", "2c", 0.5, 0, 0.6305], ["O", "2c", 0.5, 0, 0.1307], ["Te", "1a", 0, 0, 0.4556], ["Te", "1b", 0.5, 0.5, 0.8058]], "relaxed_in": "r²SCAN", "starting_structure": "a calculated one from the Open Quantum Materials Database"}, "ground_state": {"method": "r²SCAN", "program": "dft", "energy_above_hull_meV_per_atom": 60, "magnetic_order": "none"}, "notes_on_the_results": {"notes": ["With the coupling any gap is under 0.05 eV in this functional, so there are no band edges to tell of.", "HSE06 with the coupling keeps a gap, of 0.20 eV."]}, "run_times": {"this_property": ["r²SCAN+SOC single point with band energies (8 atoms, 100 k-points, with a search for the band edges over many further k-points): 29 s on 16 vCPUs (AMD EPYC)."]}}